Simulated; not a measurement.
{"formula": "La2NiRhGe4", "space_group": "Amm2", "property": "surface energy and work function", "of": {"face": "(1 0 0)", "terminations": ["LaNiGe2, with LaRhGe2 at 2.14 Å beneath it as cut", "LaRhGe2, with LaNiGe2 at 2.15 Å beneath it as cut"]}, "method": {"name": "r²SCAN on a slab", "program": "dft", "known_error": "In our r²SCAN tests, work functions were 0.2 eV too low on average and up to 0.7 (37 faces of 16 crystals), and five elements' mean surface energies within 21% of measurement; compounds' are untested."}, "notes": ["The slab has no spin, so any moment that Ni would take up at the face is left out.", "The surface stress is rough: in our test on one face of a metal, it went from 0.8 to 1.9 N/m with the mesh and the thickness.", "The cut breaks 16.1 La–Ge (3.17 to 3.29 Å), 5.4 La–Ni (3.30 Å), 5.4 La–Rh (3.31 Å), 2.7 Ge–Ge (2.59 Å), 2.7 Ni–Ge (2.41 Å) and 2.7 Rh–Ge (2.47 Å) bonds per nm², for the two new faces together.", "The slab's two sides differ, so its energy and stress are their means, and any pair of numbers is in the order of the terminations.", "The slab is bare and stoichiometric. A learned potential (PET-OMat) chose its cut and starting positions, from which r²SCAN relaxed it, with its middle held. A reconstruction may have been missed, and no other thickness was tried."], "values": {"mean_surface_energy_J_per_m2": 1.13, "work_function_eV": [3.85, 3.82], "mean_tensile_surface_stress_averaged_over_directions_N_per_m": 2.2, "outer_atoms_move_out_from_slab_middle_A": [{"La": -0.08, "Ni": -0.14, "Ge": {"least": -0.05, "greatest": 0.14}}, {"La": -0.07, "Rh": -0.03, "Ge": {"least": -0.04, "greatest": 0.06}}]}, "structure": {"cell": {"a": 4.289, "b": 4.363, "c": 17.106}, "sites": [["La", "2a", 0, 0, 0], ["La", "2b", 0.5, 0, 0.2173], ["Ni", "2a", 0, 0, 0.7896], ["Rh", "2b", 0.5, 0, 0.4258], ["Ge", "2a", 0, 0, 0.3542], ["Ge", "2a", 0, 0, 0.6525], ["Ge", "2b", 0.5, 0, 0.5678], ["Ge", "2b", 0.5, 0, 0.854]], "relaxed_in": "r²SCAN", "starting_structure": "a calculated one from the Open Quantum Materials Database", "slab": {"atoms": 24, "thickness_A": 12.9, "surface_cell": {"a": 4.36, "b": 8.83, "gamma": 75.7}}}, "ground_state": {"method": "r²SCAN", "program": "dft", "energy_above_hull_meV_per_atom": 1, "magnetic_order": "none"}, "run_times": {"this_property": ["The learned potential PET-OMat, first guess at the structure, which DFT may not use (8 atoms): 8 s on 4 vCPUs (AMD EPYC).", "The learned potential PET-OMat, screening and relaxations of candidate slabs, 4 runs (at most 112 atoms): from 18 s (1 face) to 3.0 min (13 faces) on 16 vCPUs, summing to 4.4 min.", "r²SCAN relaxation in a fixed cell, 5 runs (cell with vacuum): from 26 s (16 atoms, 81 k-points, 4 steps) to 78 s (32 atoms, 45 k-points, 6 steps) on 16 vCPUs (AMD EPYC), summing to 4.7 min.", "r²SCAN single point, 10 runs: from 27 s (8 atoms, 1,456 k-points) to 89 s (24 atoms, 91 k-points, cell with vacuum) on 16 vCPUs, summing to 8.6 min.", "Together these used 4.7 vCPU-hours.", "These runs were for 5 cuts of its faces together."]}}